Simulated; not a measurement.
{"formula": "Cr2Ni9As", "space_group": "P-1", "property": "altermagnetism and spin splitting", "method": {"name": "r²SCAN", "program": "dft", "known_error": "Its classing of a given order agreed with a second analysis for all 137 antiferromagnets in our tests, so it is as sure as the calculated order and structure."}, "notes": ["These values belong to the calculated collinear order, which may well not be the real one, and another order would have others.", "The remaining notes are on the crystal's structure and ground state.", "r²SCAN puts the magnetic metals Cr, Fe and Co too low in energy beside many of their compounds, so one that has been made can seem unstable, most of all where that element is among its competing phases.", "r²SCAN can give a metal moments that are too large, or that the real one lacks, and can choose the wrong order."], "values": {"is_altermagnet": false, "largest_spin_moment_within_a_sphere_μB": 2.58}, "structure": {"cell": {"a": 4.342, "b": 5.559, "c": 6.149, "alpha": 111.03, "beta": 91.09, "gamma": 104.47}, "sites": [["Cr", "2i", 0.4132, 0.7496, 0.9276], ["Ni", "1a", 0, 0, 0], ["Ni", "2i", 0.0878, 0.7507, 0.585], ["Ni", "2i", 0.1685, 0.5022, 0.1689], ["Ni", "2i", 0.2406, 0.2419, 0.7497], ["Ni", "2i", 0.3329, 1.0045, 0.3371], ["As", "1h", 0.5, 0.5, 0.5]], "relaxed_in": "r²SCAN", "starting_structure": "a calculated one from the Alexandria database"}, "ground_state": {"method": "r²SCAN", "program": "dft", "energy_above_hull_meV_per_atom": 85, "magnetic_order": "antiferromagnetic"}, "notes_on_the_results": {"notes": ["In the calculated order, spins are opposed in all of the Cr–Cr pairs at 2.50 Å and in all at 3.44 Å. The real crystal's pattern can be another.", "It isn't an altermagnet, since a translation takes one spin's atoms to the other's, which makes the two spins' bands the same at every k-point. None of the orders that were searched is one."]}}